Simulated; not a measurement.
{"formula": "Rb2VBr4", "space_group": "I4/mmm", "property": "effective masses", "method": {"name": "r²SCAN+U+rVV10 without spin–orbit coupling or phonons, as the bare bands' conductivity masses, averaged over each edge's carriers at 300 K", "program": "The DFT code and BoltzTraP2 26.3.1"}, "notes": ["A carrier's mass is the harmonic mean over directions.", "The distance to the next band is the least at one k-point, among the states within 0.1 eV of the edge.", "The moments are held in their order, which a real crystal may have lost at 300 K. Another order, even of nearly the same energy, can halve or double a heavy mass.", "Values are capped at 50 mₑ. A heavier mass is only rough, and the interpolation's noise can make it far too light.", "These masses can depend strongly on the U, and with the same U two codes differed by a quarter in one of our tests. Real carriers in such a crystal may hop as small polarons, which are left out.", "The remaining notes are on the crystal's structure and ground state.", "In our tests on five chlorides and bromides, the gap in r²SCAN with a U was up to 1.5 eV too narrow.", "r²SCAN+U+rVV10 can choose the wrong magnetic order, or give one to a crystal that really has none."], "caution": "Some of these results are doubtful; see the notes after them.", "values": {"electron_mass_mₑ": 1.5, "electron_masses_by_direction_mₑ": {"in the ab plane": 0.99, "along c": "over 50"}, "electron_density_of_states_mass_mₑ": 3.6, "effective_density_of_conduction_states_at_300_K_per_cm3": 1.7e+20, "distance_to_the_next_conduction_band_of_its_spin_eV": 0.2, "hole_mass_mₑ": 7.4, "hole_masses_by_direction_mₑ": {"in the ab plane": 5.2, "along c": 47}, "hole_density_of_states_mass_mₑ": 8.5, "effective_density_of_valence_states_at_300_K_per_cm3": 6.2e+20, "distance_to_the_next_valence_band_of_its_spin_eV": 0.0}, "structure": {"cell": {"a": 5.25, "c": 16.813}, "sites": [["Rb", "4e", 0, 0, 0.359], ["V", "2a", 0, 0, 0], ["Br", "4c", 0, 0.5, 0], ["Br", "4e", 0, 0, 0.1584]], "relaxed_in": "r²SCAN+U+rVV10 (U = 1 eV on V)", "starting_structure": "a calculated one from the Alexandria database"}, "ground_state": {"method": "r²SCAN+U+rVV10", "program": "dft", "energy_above_hull_meV_per_atom": 27, "magnetic_order": "antiferromagnetic"}, "notes_on_the_results": {"notes": ["Electrons: 0.99 mₑ in the ab plane and over 50000 along c, with a harmonic mean of 1.49. Their density-of-states mass, with all bands and valleys, is 3.58 mₑ. At the edge's own wavevector, the next band of its spin lies 0.28 eV higher. Among the states within 0.1 eV of the edge, that vertical distance falls to about 0.20 eV.", "The magnetic cell is twice as large as the crystal's primitive cell. That folds the bands, so the next band can be the same one, brought from another wavevector.", "A check of the slopes at some points suggests that the interpolation makes the holes about 11% too heavy."], "on_the_method": {"known_error": "We have no test on magnets or on bands as narrow as its holes', whose masses depend strongly on the functional and the U, and whose real carriers often hop as small polarons."}}, "run_times": {"this_property": ["r²SCAN+U+rVV10 single point with band energies, 6 runs (14 atoms, 90 k-points, spin-polarised): from 17 s (bands at 1 k-point) to 1.8 min (bands at 320 k-points) on 16 vCPUs (Intel Xeon), summing to 4.8 min.", "BoltzTraP2, band interpolation and Boltzmann transport (14 atoms, 10 bands, 428 irreducible k-points): 5 s on 4 vCPUs (AMD EPYC).", "Together these used 77 vCPU-minutes."]}}